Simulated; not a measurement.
{"formula": "BiSbTe3", "space_group": "P2/m", "property": "a dopant's or impurity's charge states, levels and formation energy", "of": {"defect": "interstitial O"}, "series": ["Guests between the atoms in BiSbTe3 (P2/m)", "O between the atoms in different crystals"], "results": {"r²SCAN+rVV10": {"method": {"name": "r²SCAN+rVV10 supercell at one k-point, searched from several starting structures in PBEsol, corrected for its size, and set against HSE06's band edges, with the energies of the states that are stable or nearly so from a larger supercell of 100 atoms at four k-points", "program": "VASP 6.6.1 for the supercells and the alignment of the band edges, and our DFT code for the host's permittivities, gap in HSE06 and competing phases, with our own scripts for the search, the relaxations and the size correction", "known_error": "As it's run here, against 10 measured levels of interstitials (all in Si or Ge), this method was 0.08 eV off on average, or 7% of the gap (18% at worst), where guessing mid-gap is 27% off. Any that it didn't find in the gap (2) count as at its edge. That passed our mark. For impurities of all sorts it missed our pass mark in Ge, since it lacked over a fifth of the levels and it often mistook the change from one guest to another: 29 levels were 24% of the gap off on average, and mostly too high. The tests of the method as it's run here weren't blind: the calculation, and our rules for which values count, were refined after results on those cases had been seen, though nothing was fitted to them. Formation energies were checked only for 8 interstitial 3d metals in Si, and were 0.43 eV (16%) from measured ones on average, and mostly too low.", "formation_energies": "They are VASP's, all raised by 0.13 eV, which is our DFT code's difference from it on single points at a charge of −2, each with its own elements. That is because VASP's PAW files here are lighter."}, "values": {"host_band_gap_in_HSE06_eV": 0.6, "stable_charges": [0, -2], "further_charges_may_be_stable": true, "transition_levels": [{"charges": "0/-2", "above_valence_band_eV": 0.27, "below_conduction_band_eV": 0.34}], "formation_energy_with_fermi_level_at_valence_band_top_eV": {"0": 1.48, "-2": 2.01}, "formation_energy_with_fermi_level_in_mid_gap_eV": 1.4, "growth_for_these_energies": {"favours_the_defect": "most", "chemical_potentials_from_elements_at_0_K_eV": {"O": -2.2}, "in_equilibrium_with": ["elemental Te", "solid Sb₂Te₃ from the Materials Project", "solid Sb₂O₃ from the Materials Project"]}}, "bader_charges": {"method": "Bader's partition of r²SCAN+rVV10's density in our DFT code, on VASP's structures and spins, in units of e. They are usually much smaller than formal charges.", "by_the_cell's_charge": {"0": {"guest": -1.22, "nearest_neighbours": [{"element": "Sb", "count": 1, "mean_charge": 1.03, "in_the_perfect_crystal": 0.6}, {"element": "Te", "count": 1, "mean_charge": 0.46, "in_the_perfect_crystal": -0.37}]}, "−2": {"guest": -1.24, "nearest_neighbours": [{"element": "Bi", "count": 2, "mean_charge": 0.97, "in_the_perfect_crystal": 0.77}, {"element": "Sb", "count": 1, "mean_charge": 0.94, "in_the_perfect_crystal": 0.6}]}}}, "second_code": {"method": "Our DFT code repeated the stable states in r²SCAN+rVV10 as single points on VASP's structures and spins, with its own PAW files and its own energies of the elements. It then searched each for a lower electronic state, with the spin free and the atoms held. The structures, the band edges, any change in a larger supercell and any hydrogen-like estimate are taken from the first calculation, so those aren't checked.", "levels_above_valence_band": {"(0/−2)": {"VASP_eV": 0.27, "dft_eV": 0.27, "difference_as_percent_of_the_gap": 1.3}}, "formation_energy_from_the_elements_in_mid_gap": {"VASP_eV": -0.92, "dft_eV": -0.79, "difference_as_percent": 14.0}, "search_by_charge": {"0": "It found no state more than 0.05 eV lower.", "−2": "It found no state more than 0.05 eV lower."}}}, "HSE06": {"method": {"name": "HSE06 supercell at one k-point, with the atoms relaxed from where r²SCAN+rVV10 left them after a search in PBEsol, and corrected for its size, with r²SCAN+rVV10's changes of energy in a larger supercell of 100 atoms at four k-points", "program": "Our DFT code, after the semilocal runs in VASP 6.6.1, with our own scripts for the search, the relaxations and the size correction", "known_error": "As it's run here, against 9 measured levels of interstitials (all in Si or Ge), this method was 0.13 eV off on average, or 12% of the gap (28% at worst), where guessing mid-gap is 26% off. Any that it didn't find in the gap (2) count as at its edge. That missed our pass mark, since it lacked over a fifth of the levels. It gave no value for 1 more. For impurities of all sorts it missed our pass mark in Ge, since it lacked over a fifth of the levels and it often mistook the change from one guest to another: 30 levels were 24% of the gap off on average, and mostly too high. The tests of the method as it's run here weren't blind: the calculation, and our rules for which values count, were refined after results on those cases had been seen, though nothing was fitted to them."}, "values": {"host_band_gap_eV": 0.63, "stable_charges": [0, -2], "further_charges_may_be_stable": true, "transition_levels": [{"charges": "0/-2", "above_valence_band_eV": 0.36, "below_conduction_band_eV": 0.28}]}}, "DD-RSH-CAM": {"method": {"name": "DD-RSH-CAM supercell at one k-point, with the atoms relaxed from where r²SCAN+rVV10 left them after a search in PBEsol, and corrected for its size, with r²SCAN+rVV10's changes of energy in a larger supercell of 100 atoms at four k-points", "program": "Our DFT code, after the semilocal runs in VASP 6.6.1, with our own scripts for the search, the relaxations and the size correction", "known_error": "As it's run here, against 9 measured levels of interstitials (all in Si or Ge), this method was 0.23 eV off on average, or 20% of the gap (54% at worst), and mostly too high, where guessing mid-gap is 26% off. Any that it didn't find in the gap (2) count as at its edge. That missed our pass mark, since it lacked over a fifth of the levels. It gave no value for 1 more. For impurities of all sorts it missed our pass mark in Ge, since it lacked over a fifth of the levels and it often mistook the change from one guest to another: 30 levels were 23% of the gap off on average, and mostly too high. The tests of the method as it's run here weren't blind: the calculation, and our rules for which values count, were refined after results on those cases had been seen, though nothing was fitted to them."}, "values": {"host_band_gap_eV": 0.47, "stable_charges": [0, -2], "further_charges_may_be_stable": true, "transition_levels": [{"charges": "0/-2", "above_valence_band_eV": 0.27, "below_conduction_band_eV": 0.2}]}}}, "agreement": "The functionals r²SCAN+rVV10, HSE06 and DD-RSH-CAM agree that this defect can turn negative (an acceptor level), and that it is stable at a charge of 0 and −2. A level counts here however deep it is, and needn't dope the crystal. Further charges may be stable in each. The one level that can be compared is (0/−2): r²SCAN+rVV10, HSE06 and DD-RSH-CAM put it 45%, 57% and 57% of the way up their gaps, and differ by 12% of the gap. These results aren't independent: the hybrids start from r²SCAN+rVV10's structures and spins, or from each other's, and try no other charge, and r²SCAN+rVV10 takes HSE06's band edges.", "formation_energy_from_the_elements_in_mid_gap": {"about": "The guest comes from its element at 0 K, and any atom that it replaces returns to its own, so no compound limits their chemical potentials. The Fermi level is in the middle of HSE06's gap, and each method has its own lowest charge there. The elements have r²SCAN's structures and magnetic orders in each method, but for weak moments and moves worth under 0.05 eV, and any change that r²SCAN found in a larger supercell is added in each. Unless it's noted otherwise, the r²SCAN and rev-vdW-DF2 values are VASP's, shifted by our DFT code's difference from it on single points in r²SCAN. The HSE06 value comes from the same code and supercells as its levels, with no dispersion forces. The rev-vdW-DF2 value comes from single points in VASP on r²SCAN's structures and spins, at each charge within 0.5 eV of the lowest in r²SCAN. HSE06's and rev-vdW-DF2's formation energies haven't been checked against measurements. The charge in mid-gap is −2 in r²SCAN+rVV10, 0 in HSE06, −2 in rev-vdW-DF2.", "r²SCAN+rVV10": {"program": "VASP, shifted towards our DFT code", "charge": -2, "energy_eV": -0.79}, "HSE06": {"program": "our DFT code", "charge": 0, "energy_eV": -0.48, "by_charge_with_fermi_level_at_valence_band_top_eV": {"0": -0.48, "−2": 0.23}}, "rev-vdW-DF2": {"program": "VASP, shifted towards our DFT code", "charge": -2, "energy_eV": -0.81}, "agreement": {"on_the_sign": "they agree", "spread_eV": 0.33, "spread_as_percent_of_the_mean_size": 48}}, "explaining_quantities": {"about": "These are for the first supercell, and the charges that came out stable, except those whose energy is only an estimate. Each functional relaxes from the last one's structure, and stops once it's predicted to gain under 8 meV more (16 in r²SCAN, after its first step), so distances may be a few hundredths of an Å off its own minimum, or still the last one's. One k-point can split bonds that should be equal, by as much as 6% for a soft centre in a narrow gap, and so a splitting of that size doesn't show a real distortion. A guest's move off its site may be false too. Orbitals are Kohn–Sham ones at the supercell's one k-point, which misses the band edges, and count from that functional's own valence-band top with no correction for the cell's charge, so they aren't transition levels. The nearest atoms needn't all be bonded.", "host_band_edges_on_r²SCAN+rVV10's_structure_with_the_mean_potentials_aligned": {"r²SCAN+rVV10": {"valence_band_top_eV": 0.0, "conduction_band_bottom_eV": 0.44}, "HSE06": {"valence_band_top_eV": -0.16, "conduction_band_bottom_eV": 0.44}}, "host_static_permittivity_in_r²SCAN_principal_values": [27.1, 157.0, 159.9], "r²SCAN+rVV10": {"moments_and_shares": "within VASP's atomic spheres", "by_charge": {"0": {"nearest_atoms_Å": {"Te": [1.96, 3.15], "Sb": [2.01, 3.54]}, "largest_move_of_a_host_atom_Å": 0.66, "the_cell's_moment_μB": 0, "highest_filled_orbital": {"eV": -0.21, "percent_on_the_guest": 1}, "lowest_empty_orbital": {"eV": 0.68, "percent_on_the_guest": 1}}, "-2": {"nearest_atoms_Å": {"Sb": [2.06], "Bi": [2.32, 2.35], "Te": [2.99]}, "largest_move_of_a_host_atom_Å": 0.58, "the_cell's_moment_μB": 0, "highest_filled_orbital": {"eV": -0.19, "percent_on_the_guest": 0}, "lowest_empty_orbital": {"eV": 0.67, "percent_on_the_guest": 1}}}}, "HSE06": {"moments_and_shares": "Hirshfeld's and Voronoi's, in our DFT code", "by_charge": {"0": {"nearest_atoms_Å": {"Te": [1.93, 3.18], "Sb": [2.0, 3.57]}, "largest_move_of_a_host_atom_Å": 0.65, "the_cell's_moment_μB": 0, "highest_filled_orbital": {"eV": -0.2, "percent_on_the_guest": 1}, "lowest_empty_orbital": {"eV": 0.96, "percent_on_the_guest": 0}}, "-2": {"nearest_atoms_Å": {"Sb": [2.04], "Bi": [2.3, 2.34], "Te": [2.99]}, "largest_move_of_a_host_atom_Å": 0.61, "the_cell's_moment_μB": 0, "highest_filled_orbital": {"eV": -0.18, "percent_on_the_guest": 0}, "lowest_empty_orbital": {"eV": 0.94, "percent_on_the_guest": 1}}}}, "DD-RSH-CAM": {"moments_and_shares": "Hirshfeld's and Voronoi's, in our DFT code", "by_charge": {"0": {"nearest_atoms_Å": {"Te": [1.92, 3.18], "Sb": [1.98, 3.57]}, "largest_move_of_a_host_atom_Å": 0.63, "the_cell's_moment_μB": 0, "highest_filled_orbital": {"eV": -0.22, "percent_on_the_guest": 0}, "lowest_empty_orbital": {"eV": 0.78, "percent_on_the_guest": 0}}, "-2": {"nearest_atoms_Å": {"Sb": [2.03], "Bi": [2.29, 2.32], "Te": [3.01]}, "largest_move_of_a_host_atom_Å": 0.62, "the_cell's_moment_μB": 0, "highest_filled_orbital": {"eV": -0.2, "percent_on_the_guest": 0}, "lowest_empty_orbital": {"eV": 0.76, "percent_on_the_guest": 1}}}}}, "structure": {"host": {"relaxed_in": "r²SCAN+rVV10", "relaxed_by": "our DFT code", "cell": {"a": 7.526, "b": 4.339, "c": 10.692, "beta": 103.61}, "sites": [["Bi", "2m", 0.3967, 0, 0.1951], ["Sb", "2n", 0.1013, 0.5, 0.8084], ["Te", "1a", 0, 0, 0], ["Te", "1e", 0.5, 0.5, 0], ["Te", "2m", 0.2064, 0, 0.646], ["Te", "2n", 0.2771, 0.5, 0.3604]], "starting_structure": "an ordered model of a disordered alloy, made by putting other elements into a structure from the Materials Project or the Crystallography Open Database and relaxing it with the learned potential PET-OMat"}, "defect_in_r²SCAN+rVV10": {"supercell_vectors_Å": [[-7.526, 8.678, 0.004], [5.016, 4.339, 10.388], [2.51, 8.678, -10.393]], "the_16_nearest_atoms_from_the_guest_by_charge_Å": {"0": [["Te", 1.21, 1.46, -0.52], ["Sb", -0.37, -1.41, 1.38], ["Te", -2.81, -1.38, -0.31], ["Sb", -0.19, 3.22, 1.44], ["Te", -1.44, 0.87, -3.18], ["Te", 0.91, -3.5, -0.29], ["Te", -1.46, 0.9, 3.41], ["Bi", 3.6, 0.97, 1.41], ["Te", 2.21, -1.22, -3.13], ["Te", -2.66, 3.08, -0.32], ["Te", 2.26, -1.22, 3.37], ["Bi", -3.95, 0.89, 1.4], ["Te", -1.42, -3.44, -3.24], ["Te", 4.82, -1.23, -0.31], ["Sb", -0.25, -1.21, -4.89], ["Te", 2.29, 3.19, -3.26]], "-2": [["Sb", 1.99, -0.01, -0.54], ["Bi", -1.14, -1.92, -0.63], ["Bi", -1.18, 1.93, -0.63], ["Te", 1.38, 2.48, 0.94], ["Te", 1.42, -2.52, 0.93], ["Te", -2.88, -0.03, 1.0], ["Te", -0.1, -0.04, -3.13], ["Te", -0.03, -0.03, 3.77], ["Te", 4.91, -0.03, 0.92], ["Te", -2.6, 4.27, 0.89], ["Te", -2.62, -4.31, 0.89], ["Te", -0.07, 4.28, -2.84], ["Te", 3.65, 2.15, -2.9], ["Te", -3.74, 2.05, -2.86], ["Te", -0.05, -4.3, -2.86], ["Sb", 2.49, 4.44, -0.91]]}}}, "notes": {"on all the methods": ["Charges from 0 to −2 were calculated, in a supercell of 50 atoms whose images lie 11.5 Å apart. There, at one mean-value k-point, away from Γ, VASP relaxed 105 defect structures with PBEsol, and then, with r²SCAN+rVV10, the best at each charge that the defect held. A relaxation stops, often at its first step in the second functional, once it is predicted to gain under 4 meV more in the first or 8 meV in the second (16 after its first step), and that gain is counted. One that runs out of steps may have up to 50 meV left. The size correction (after Kumagai and Oba) uses a static permittivity of 27 to 160 by axis. Across a direct gap of only 0.47 eV that permittivity may be too large, and so the correction too small. It may also be unconverged. Of the structures in PBEsol, 72 began from random places, at charges of 0, −1 and −2, and 29 of these came to no usable end. An earlier best structure at each such charge was also relaxed further in PBEsol, towards a tolerance of 0.2 meV. Where PBEsol left other forms near the best there, the lowest few were relaxed in r²SCAN+rVV10 too. Last, five in PBEsol began from the best structure of a nearby charge. That stage, with its finds carried to nearby charges, lowered the first supercell's own state by 0.10 eV at 0. Since the first supercell's size can decide between close structures, one more of them, at a charge of −2, was relaxed in r²SCAN+rVV10 in a larger one too. No clearly lower state came of that.", "Only its likeliest places and some random ones were calculated, so a lower one may have been missed.", "A guest that takes a host atom's site, and leaves that atom between the others, can count as this defect too, but the search often misses such forms. The values aren't compared with those of the two as separate defects, which may cost less.", "Only the nearest neighbours are listed, so longer bonds may be left out.", "Every value leaves out spin–orbit coupling, which in r²SCAN+rVV10 narrows the host's gap by 0.35 eV (78%).", "The host was relaxed with its symmetry kept. On a coarser k-mesh that both codes took, VASP's gap with the supercell's PAW files differs from our DFT code's in HSE06 by −0.069 eV (−11.4%), and in DD-RSH-CAM by −0.055 eV (−11.9%). The conduction-band bottom is set by our DFT code's gap, so depths below it from VASP's cells would change by as much against VASP's own.", "DD-RSH-CAM's share of exact exchange comes from the electronic permittivity in r²SCAN, and wasn't made self-consistent. Fitted to the screening in the random-phase approximation on r²SCAN's bands, its inverse range is 1.17 Å⁻¹.", "Spin–orbit coupling closes the host's gap in r²SCAN, or nearly does, and may invert its bands, so that gap's change may understate how far the edges move.", "The search can still miss a lower structure. In 91 settled defects of a random sample, twelve further random starting structures at each charge that they held lowered the least energy at some Fermi level by over 0.1 eV in 11, in r²SCAN's first supercell. The median of those falls was 0.4 eV (17% of the gap), and the largest 1.9 eV. Counting unstable charges too, 27 of 424 states fell by over 0.1 eV. This record's search had one more round than was tested there, and how often that still misses a structure wasn't measured.", "At a charge of 0, the search's last stage replaced its earlier state, for a gain of under 0.5 eV. That earlier state could still be the lower in a larger supercell or a hybrid.", "To scale any error here, 0.1 eV is 17% of this crystal's gap in HSE06. The tests and other runs of ours that the methods' notes cite mostly used earlier builds of the programs."], "on r²SCAN+rVV10": ["Aligned by the mean electrostatic potential, HSE06's valence-band top lies 0.16 eV below r²SCAN+rVV10's, and its conduction-band bottom 0.01 eV above r²SCAN+rVV10's, whose gap is 0.44 eV with the supercell's settings. Unless it is said below, a deep level stays put while those edges move, so its depth changes by that edge's shift.", "With r²SCAN+rVV10, VASP also relaxed the states that are stable or nearly so in a larger supercell, of 100 atoms whose images lie 15.1 Å apart, and corrected them likewise. That changed their energies by +0.09 eV at 0, +0.13 eV at −1 and +0.18 eV at −2. In that cell they and the perfect crystal were last relaxed with four k-points in place of one, which by itself changed their energies by up to 0.03 eV, except that a state with a trapped or a widely spread carrier kept one, and takes that change from a state without it. The results include those changes, while the structures are the first cell's. Any other charge takes the change of the nearest one that was repeated. Counting from the valence-band top, the first cell alone gave (0/−2) at 0.22 eV. A still larger cell might move the formation energy by up to as much again, either way.", "The level (0/−2) takes more than one electron at once (negative U), and there the charge −1 lies 0.26 eV higher by a hydrogen-like estimate.", "At a charge of −2, it has 1 Sb at 2.06 Å and 2 Bi at 2.32 to 2.35 Å. At a charge of 0, it has 1 Te at 1.96 Å and 1 Sb at 2.01 Å.", "These energies put the crystal 2 meV per atom above its competing phases of other formulas, which is within the functional's error, so it is taken as level with them, which narrows the chemical potentials' range or fixes them. From its element at 0 K, whatever else that would form, it costs 2.20 eV less.", "No run was made at a positive charge, since the search stops where PBEsol shows no level of the defect's own for more holes, so such a state isn't ruled out.", "O₂ is taken as no richer than at 1000 K and 1 bar, and all else is at 0 K.", "The chemical potentials rest on energies at 0 K in r²SCAN+rVV10, by our DFT code, of the elements, the host and any competing phases, each relaxed within its symmetry and searched for lower magnetic states in small cells. Those phases were picked from lists of known and predicted crystals by earlier calculations and learned potentials' estimates, so one may have been missed. Unmeasured cells that seem to be only the host with a little of the guest weren't counted."], "on HSE06": ["Our DFT code then relaxed the perfect cell and three of the defect's structures in HSE06, on the same lattice but without dispersion forces. The perfect cell's atoms moved by up to 0.05 Å, which gained 0.05 eV, and the defect's structures were given the same moves beforehand. The valence-band top and the gap of 0.63 eV are HSE06's by our DFT code for the crystal's own cell, whose atoms were relaxed likewise, but on a k-mesh and with its symmetry kept. That widened the gap by 0.03 eV.", "At each structure's end our DFT code searched for a lower electronic state, with the net spin free. The atoms were held in that search, so it can miss a state that is lower only once they have moved. For the states that count it found none more than 0.03 eV lower.", "With r²SCAN+rVV10, VASP also relaxed the states that are stable or nearly so in a larger supercell, of 100 atoms whose images lie 15.1 Å apart, and corrected them likewise. That changed their energies by +0.09 eV at 0, +0.13 eV at −1 and +0.18 eV at −2. In that cell they and the perfect crystal were last relaxed with four k-points in place of one, which by itself changed their energies by up to 0.03 eV, except that a state with a trapped or a widely spread carrier kept one, and takes that change from a state without it. HSE06 wasn't run in that cell, and its energies at those charges are given the same changes. Any other charge takes the change of the nearest one that was repeated.", "As the Fermi level rises through the gap, the defect's charge goes from 0 to −2. (0/−2) lies 0.36 eV above the valence-band top and 0.28 eV below the conduction-band bottom. It takes more than one electron at once (negative U), and there the charge −1 lies at most 0.28 eV higher (as 0 with a free electron). No positive state was found to be stable in the gap.", "Counting from the valence-band top, the study from r²SCAN+rVV10's energies, in HSE06's gap of 0.60 eV on r²SCAN's structure, has (0/−2) at 0.27 eV.", "At a charge of −2, it has 1 Sb at 2.04 Å and 2 Bi at 2.30 to 2.34 Å. At a charge of 0, it has 1 Te at 1.93 Å and 1 Sb at 2.00 Å.", "The defect's own relaxation in HSE06 gained 0.04 eV at 0, 0.04 eV at −1 and 0.03 eV at −2.", "No run was made at a positive charge, since the search stops where PBEsol shows no level of the defect's own for more holes, so such a state isn't ruled out. That near the conduction-band bottom, and at so high a charge, (0/−2) may not lie in the gap at all, given the error of the correction for the cell's size."], "on DD-RSH-CAM": ["Our DFT code then relaxed the perfect cell and three of the defect's structures in DD-RSH-CAM, on the same lattice but without dispersion forces. The perfect cell's atoms moved by up to 0.02 Å, which gained 0.00 eV, and the defect's structures were given the same moves beforehand. The valence-band top and the gap of 0.47 eV are DD-RSH-CAM's by our DFT code for the crystal's own cell, whose atoms were relaxed likewise, but on a k-mesh and with its symmetry kept. That widened the gap by 0.01 eV. DD-RSH-CAM's share of exact exchange falls from 100% at short range to 3% at long range, which is the inverse of the crystal's electronic permittivity, and is half way between at 0.4 Å.", "At each structure's end our DFT code searched for a lower electronic state, with the net spin free. The atoms were held in that search, so it can miss a state that is lower only once they have moved. For the states that count it found none more than 0.03 eV lower.", "With r²SCAN+rVV10, VASP also relaxed the states that are stable or nearly so in a larger supercell, of 100 atoms whose images lie 15.1 Å apart, and corrected them likewise. That changed their energies by +0.09 eV at 0, +0.13 eV at −1 and +0.18 eV at −2. In that cell they and the perfect crystal were last relaxed with four k-points in place of one, which by itself changed their energies by up to 0.03 eV, except that a state with a trapped or a widely spread carrier kept one, and takes that change from a state without it. DD-RSH-CAM wasn't run in that cell, and its energies at those charges are given the same changes. Any other charge takes the change of the nearest one that was repeated.", "As the Fermi level rises through the gap, the defect's charge goes from 0 to −2. (0/−2) lies 0.27 eV above the valence-band top and 0.20 eV below the conduction-band bottom. It takes more than one electron at once (negative U), and there the charge −1 lies at most 0.20 eV higher (as 0 with a free electron). No positive state was found to be stable in the gap.", "Counting from the valence-band top, the study from r²SCAN+rVV10's energies, in HSE06's gap of 0.6 eV, has (0/−2) at 0.27 eV. That puts (0/−2) 0.34 eV below HSE06's conduction-band bottom.", "At a charge of −2, it has 1 Sb at 2.03 Å and 2 Bi at 2.29 to 2.32 Å. At a charge of 0, it has 1 Te at 1.92 Å and 1 Sb at 1.98 Å.", "The defect's own relaxation in DD-RSH-CAM gained 0.05 eV at 0, 0.04 eV at −1 and 0.03 eV at −2.", "No run was made at a positive charge, since the search stops where PBEsol shows no level of the defect's own for more holes, so such a state isn't ruled out. That near the conduction-band bottom, and at so high a charge, (0/−2) may not lie in the gap at all, given the error of the correction for the cell's size."]}, "run_times": ["HSE06 single point, with a search for lower states, in our DFT code (50 atoms): 761 s on 8 vCPUs (AMD EPYC).", "HSE06 relaxation, with a search for lower states, in our DFT code, 4 runs (50 to 51 atoms): 468 to 1,736 s each on 8 vCPUs (AMD EPYC, Intel Xeon).", "HSE06 band edges of the host in our DFT code, 2 runs (10 atoms): 32 to 43 s each on 16 vCPUs (Intel Xeon).", "HSE06 relaxation of the host's own cell in our DFT code (10 atoms): 47 s on 8 vCPUs (AMD EPYC).", "DD-RSH-CAM single point, with a search for lower states, in our DFT code (50 atoms): 607 s on 8 vCPUs (AMD EPYC).", "DD-RSH-CAM relaxation, with a search for lower states, in our DFT code, 4 runs (50 to 51 atoms): 447 to 3,466 s each on 8 vCPUs (AMD EPYC, Intel Xeon).", "DD-RSH-CAM band edges of the host in our DFT code, 2 runs (10 atoms): 37 to 41 s each on 16 vCPUs (Intel Xeon).", "DD-RSH-CAM relaxation of the host's own cell in our DFT code (10 atoms): 58 s on 8 vCPUs (AMD EPYC).", "HSE06 single point of a reference in our DFT code (2 atoms): 10 s on 8 vCPUs (AMD EPYC).", "r²SCAN+rVV10 single point, with a search for lower states, in our DFT code, 3 runs (50 to 51 atoms): 73 to 185 s each on 8 vCPUs (AMD EPYC, Intel Xeon).", "r²SCAN+rVV10 single point of a reference in our DFT code (2 atoms): 19 s on 8 vCPUs (AMD EPYC)."]}